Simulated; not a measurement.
{"material": "amorphous La₁O₁.₂₉N₀.₁₄ on InP", "family": "amorphous insulators on silicon, germanium and other cubic channels", "design": {"channel": "InP", "host": "La", "guest": null, "share": 0.3, "nitrogen": 0.1}, "what": "one periodic stack of amorphous La₁O₁.₂₉N₀.₁₄ and InP(001), with two interfaces", "formula": "In48La52N8O78P40", "method": "A stack is periodic, with two abrupt interfaces on InP(001), and has no native oxide, interlayer, hydrogen or fixed charge. Both of the channel's faces end in In. The insulator has just enough extra anions to take the electrons of the faces' cut bonds. The insulator was melted and quenched between the faces by the learned potential PET-MAD, with every mass set to 25 u, under restraints that keep the channel whole, its back bonds free of anions, the anions apart and the film unpolarised. Then r²SCAN relaxed it for up to about eight steps at one k-point, with the channel's inner planes held, and lined up the two sides by the potentials at their atoms. The insulator's edges are medians over 6 cells of the glass alone, which PET-MAD quenched and r²SCAN relaxed. They are from PBE0 with 1/ε∞ of exact exchange, in one snapshot of PET-MAD's zero-point and 300 K vibrations. The channel's edges are HSE06's at r²SCAN's lattice, with the valence edge raised as spin–orbit coupling raises r²SCAN's. The code is our DFT code, but for the channel's lattice and spin–orbit shift and the glass's ε∞, which are VASP's.", "check_against_measurements": {"summary": "This method failed its check, against internal photoemission from one group on 12 channels and photoemission from seven groups on silicon. Between channels, a change in the insulator's conduction edge over the channel's valence edge was 0.68 eV off (root mean square), where 0.5 was allowed and predicting no change gives 0.70. A change of insulator was 0.69 eV off for electrons, against 0.64, and 0.87 for holes, against 0.92. Without silica, both were about twice as far off as predicting no change. Against internal photoemission, the conduction edges of insulators other than silica lay 0.5 eV too low on silicon, on average, and 0.5 eV too high on germanium. Barriers for holes were 0.7 eV too high on average, and Al₂O₃'s and HfO₂'s on silicon 0.9 to 2.3 eV too high. Nine of the alloy channels weren't compared, SiGe among them. The channel's gap, which the barrier for electrons subtracts, is unchecked, as are the density, the permittivity and the bonds.", "properties": {}}, "caveats": ["The potential feels no long-range field, and it sets where the ions near the interface end up, and so the interface's dipole. Melting eight pairs again in r²SCAN moved their mean barriers by up to 0.7 eV, and the standard errors leave that out.", "A stack has a gap if r²SCAN gives it over 0.3 eV at its one k-point. The others are averaged in, and the mean is unsound if they are the majority.", "By our own rule, a cell is partly crystallised if its cations' strongest Bragg peak is over half a perfect crystal's. Glassy ones have 0.15 to 0.4 of it, and some lie between.", "The hybrid's gaps of these glasses can miss those of real films by about 2 eV either way. Silica's is 9.9 eV against a measured 8.9 (Afanas'ev and Stesmans, 2000)."], "this_stack": {"electron_barrier_ev": 2.255, "hole_barrier_ev": 0.335, "r2scan_gap_at_one_k_point_ev": 1.207}, "mean_of_all_stacks": {"electron_barrier_ev": 2.099, "hole_barrier_ev": 0.49, "percent_with_a_gap": 80.0}, "partly_crystallised": false, "strongest_bragg_peak_of_the_cations": 0.346, "mean_atom_of_the_channel_faces": {"bonds_to_insulator_anions": 1.875, "bonds_to_insulator_cations": 0.0, "bonds_along_the_face": 0.0, "share_with_under_four_bonds": 0.188}, "largest_force_left_ev_angstrom": 0.199, "quench_ps": 13.8, "structure_from_learned_potential": {"lattice_angstrom": [[11.81, 0.0, 0.0], [0.0, 11.81, 0.0], [0.0, 0.0, 35.283]], "sites_fractional": [["In", 0.9986, 0.9923, 0.4207], ["In", 0.2974, 0.3082, 0.4127], ["In", 0.0033, 0.506, 0.4262], ["In", 0.2236, 0.7049, 0.4147], ["In", 0.4923, 0.0103, 0.4082], ["In", 0.7832, 0.2898, 0.4226], ["In", 0.4758, 0.464, 0.4103], ["In", 0.7594, 0.7716, 0.425], ["P", 0.1232, 0.3836, 0.3781], ["P", 0.3648, 0.1365, 0.3725], ["P", 0.1262, 0.8683, 0.3779], ["P", 0.3792, 0.6234, 0.3738], ["P", 0.6378, 0.3717, 0.3756], ["P", 0.8808, 0.1318, 0.381], ["P", 0.63, 0.8803, 0.377], ["P", 0.8721, 0.633, 0.3812], ["In", 0.0045, 0.2531, 0.3365], ["In", 0.245, 0.9956, 0.3344], ["In", 0.9959, 0.7479, 0.3359], ["In", 0.2477, 0.4993, 0.3337], ["In", 0.5058, 0.2531, 0.3333], ["In", 0.7574, 0.0084, 0.3358], ["In", 0.5034, 0.7538, 0.3345], ["In", 0.7559, 0.5081, 0.3361], ["P", 0.125, 0.125, 0.2929], ["P", 0.375, 0.375, 0.2929], ["P", 0.125, 0.625, 0.2929], ["P", 0.375, 0.875, 0.2929], ["P", 0.625, 0.125, 0.2929], ["P", 0.875, 0.375, 0.2929], ["P", 0.625, 0.625, 0.2929], ["P", 0.875, 0.875, 0.2929], ["In", 0.0, 0.0, 0.251], ["In", 0.25, 0.25, 0.251], ["In", 0.0, 0.5, 0.251], ["In", 0.25, 0.75, 0.251], ["In", 0.5, 0.0, 0.251], ["In", 0.75, 0.25, 0.251], ["In", 0.5, 0.5, 0.251], ["In", 0.75, 0.75, 0.251], ["P", 0.125, 0.375, 0.2092], ["P", 0.375, 0.125, 0.2092], ["P", 0.125, 0.875, 0.2092], ["P", 0.375, 0.625, 0.2092], ["P", 0.625, 0.375, 0.2092], ["P", 0.875, 0.125, 0.2092], ["P", 0.625, 0.875, 0.2092], ["P", 0.875, 0.625, 0.2092], ["In", 0.0, 0.25, 0.1674], ["In", 0.25, 0.0, 0.1674], ["In", 0.0, 0.75, 0.1674], ["In", 0.25, 0.5, 0.1674], ["In", 0.5, 0.25, 0.1674], ["In", 0.75, 0.0, 0.1674], ["In", 0.5, 0.75, 0.1674], ["In", 0.75, 0.5, 0.1674], ["P", 0.125, 0.125, 0.1255], ["P", 0.375, 0.375, 0.1255], ["P", 0.125, 0.625, 0.1255], ["P", 0.375, 0.875, 0.1255], ["P", 0.625, 0.125, 0.1255], ["P", 0.875, 0.375, 0.1255], ["P", 0.625, 0.625, 0.1255], ["P", 0.875, 0.875, 0.1255], ["In", 0.007, 0.9948, 0.0843], ["In", 0.2513, 0.2527, 0.0841], ["In", 0.9999, 0.4992, 0.0843], ["In", 0.2577, 0.745, 0.083], ["In", 0.5018, 0.9966, 0.083], ["In", 0.7565, 0.2448, 0.0846], ["In", 0.497, 0.5032, 0.0822], ["In", 0.743, 0.7501, 0.082], ["P", 0.1269, 0.378, 0.0408], ["P", 0.3805, 0.1321, 0.0416], ["P", 0.1353, 0.8772, 0.0397], ["P", 0.3881, 0.6383, 0.0374], ["P", 0.6364, 0.3734, 0.043], ["P", 0.8855, 0.1188, 0.0425], ["P", 0.6175, 0.871, 0.0367], ["P", 0.8746, 0.6228, 0.0403], ["In", 0.0159, 0.2359, 0.0009], ["In", 0.2532, 0.0151, 0.9989], ["In", 0.9948, 0.7591, 0.0022], ["In", 0.2328, 0.5329, 0.0045], ["In", 0.5421, 0.2196, 0.004], ["In", 0.7586, 0.995, 0.0008], ["In", 0.4924, 0.8088, 0.9783], ["In", 0.784, 0.4711, 0.9999], ["La", 0.5328, 0.7593, 0.7512], ["O", 0.5387, 0.9571, 0.8625], ["O", 0.6228, 0.8645, 0.9328], ["O", 0.7404, 0.2689, 0.6113], ["La", 0.3447, 0.8984, 0.6832], ["La", 0.5163, 0.2854, 0.4951], ["O", 0.2705, 0.9301, 0.7861], ["O", 0.1436, 0.6017, 0.8838], ["La", 0.1832, 0.261, 0.8399], ["O", 0.6774, 0.4028, 0.8411], ["La", 0.5533, 0.2629, 0.6504], ["O", 0.0363, 0.7632, 0.7973], ["La", 0.5102, 0.7652, 0.8803], ["O", 0.2371, 0.4609, 0.6824], ["O", 0.6113, 0.391, 0.5402], ["O", 0.5144, 0.5612, 0.8776], ["O", 0.3325, 0.3812, 0.8729], ["O", 0.3222, 0.2009, 0.7923], ["O", 0.6676, 0.1481, 0.7028], ["N", 0.8941, 0.3927, 0.4542], ["La", 0.8467, 0.3119, 0.5125], ["La", 0.2976, 0.2647, 0.9307], ["La", 0.1727, 0.7063, 0.7459], ["La", 0.6706, 0.5812, 0.8196], ["La", 0.6502, 0.58, 0.5072], ["O", 0.8801, 0.0522, 0.6428], ["O", 0.2742, 0.4512, 0.9533], ["O", 0.0072, 0.2778, 0.5462], ["O", 0.1624, 0.8858, 0.71], ["O", 0.9034, 0.3515, 0.9706], ["O", 0.2143, 0.5306, 0.7832], ["N", 0.3904, 0.6479, 0.6158], ["O", 0.7472, 0.97, 0.775], ["O", 0.8596, 0.5181, 0.6501], ["N", 0.368, 0.2645, 0.618], ["La", 0.8118, 0.8812, 0.5111], ["N", 0.1466, 0.0649, 0.8503], ["O", 0.5798, 0.0614, 0.6246], ["La", 0.0177, 0.9035, 0.6656], ["O", 0.8796, 0.8912, 0.447], ["La", 0.233, 0.7733, 0.5935], ["O", 0.6384, 0.6145, 0.5749], ["O", 0.3753, 0.9493, 0.9612], ["O", 0.5212, 0.9373, 0.7139], ["O", 0.4504, 0.4417, 0.8015], ["O", 0.1046, 0.636, 0.9732], ["La", 0.3389, 0.5587, 0.8398], ["O", 0.7865, 0.7146, 0.8589], ["N", 0.1211, 0.6135, 0.455], ["O", 0.8527, 0.0067, 0.8883], ["O", 0.1069, 0.2783, 0.9032], ["La", 0.9673, 0.6271, 0.8455], ["O", 0.3776, 0.8981, 0.6174], ["O", 0.0783, 0.5133, 0.5874], ["O", 0.2997, 0.918, 0.528], ["O", 0.8799, 0.8727, 0.9747], ["O", 0.8475, 0.062, 0.5426], ["La", 0.3273, 0.381, 0.755], ["O", 0.315, 0.7865, 0.8668], ["O", 0.1972, 0.6789, 0.5347], ["La", 0.8608, 0.3418, 0.8423], ["N", 0.664, 0.1232, 0.9719], ["La", 0.4593, 0.489, 0.5795], ["O", 0.2065, 0.1452, 0.5534], ["O", 0.0736, 0.2463, 0.6298], ["O", 0.311, 0.084, 0.7045], ["La", 0.4797, 0.849, 0.4989], ["O", 0.3177, 0.4312, 0.5377], ["La", 0.6936, 0.9669, 0.6709], ["La", 0.0426, 0.0599, 0.9059], ["La", 0.4958, 0.1239, 0.7389], ["O", 0.1086, 0.0106, 0.4665], ["La", 0.8738, 0.8356, 0.7606], ["O", 0.6502, 0.1876, 0.885], ["N", 0.6752, 0.7608, 0.4767], ["O", 0.1622, 0.2777, 0.7361], ["La", 0.8893, 0.2465, 0.6544], ["La", 0.2697, 0.0931, 0.4921], ["O", 0.0316, 0.6025, 0.72], ["La", 0.812, 0.8384, 0.9131], ["La", 0.7476, 0.4694, 0.5979], ["O", 0.0293, 0.3205, 0.8089], ["O", 0.923, 0.4806, 0.8869], ["O", 0.5691, 0.4513, 0.6352], ["O", 0.8471, 0.8274, 0.6947], ["La", 0.8292, 0.1433, 0.7483], ["O", 0.7275, 0.7026, 0.7586], ["O", 0.57, 0.6122, 0.71], ["La", 0.0189, 0.0942, 0.5784], ["La", 0.7068, 0.0441, 0.8363], ["La", 0.0147, 0.5855, 0.5313], ["O", 0.1204, 0.9551, 0.6095], ["O", 0.323, 0.2633, 0.4686], ["La", 0.5114, 0.3012, 0.8445], ["La", 0.3228, 0.5712, 0.4923], ["La", 0.3803, 0.0347, 0.8306], ["O", 0.9043, 0.3045, 0.7162], ["O", 0.835, 0.5017, 0.5363], ["La", 0.7483, 0.6484, 0.6893], ["O", 0.695, 0.2354, 0.4717], ["La", 0.1772, 0.3394, 0.5732], ["La", 0.0618, 0.462, 0.9278], ["O", 0.5438, 0.1312, 0.8041], ["O", 0.6281, 0.907, 0.5482], ["La", 0.2238, 0.7404, 0.9257], ["O", 0.4491, 0.0159, 0.4628], ["O", 0.5091, 0.4853, 0.468], ["N", 0.4204, 0.6965, 0.94], ["O", 0.6798, 0.4707, 0.9527], ["La", 0.4846, 0.5077, 0.939], ["O", 0.3878, 0.1505, 0.8849], ["O", 0.9698, 0.7737, 0.5259], ["O", 0.4679, 0.6611, 0.5252], ["O", 0.6516, 0.7828, 0.6509], ["O", 0.3195, 0.7641, 0.4621], ["La", 0.0622, 0.5509, 0.6534], ["La", 0.1673, 0.0678, 0.7513], ["La", 0.5466, 0.7767, 0.5976], ["O", 0.8063, 0.1867, 0.8087], ["La", 0.0181, 0.4219, 0.7535], ["La", 0.1541, 0.869, 0.8379], ["O", 0.8768, 0.5089, 0.8045], ["La", 0.5296, 0.0526, 0.9228], ["O", 0.1429, 0.132, 0.9695], ["O", 0.0748, 0.8649, 0.9019], ["O", 0.5053, 0.6988, 0.8124], ["La", 0.7204, 0.2828, 0.9355], ["La", 0.4146, 0.5621, 0.6742], ["La", 0.3655, 0.0793, 0.5875], ["La", 0.243, 0.2613, 0.6714], ["O", 0.4886, 0.1384, 0.5397], ["O", 0.1036, 0.7314, 0.6423], ["O", 0.4953, 0.2868, 0.9491], ["O", 0.9761, 0.0181, 0.7376], ["O", 0.3546, 0.7202, 0.7161], ["La", 0.1462, 0.823, 0.4935], ["O", 0.4394, 0.2949, 0.7069], ["La", 0.6666, 0.0985, 0.5683]]}, "structure_after_r2scan": {"lattice_angstrom": [[11.81, 0.0, 0.0], [0.0, 11.81, 0.0], [0.0, 0.0, 35.283]], "sites_fractional": [["In", 0.992, 0.9874, 0.4218], ["In", 0.2532, 0.2666, 0.4083], ["In", 0.9902, 0.5029, 0.4298], ["In", 0.2103, 0.7034, 0.4166], ["In", 0.4915, 0.0071, 0.4106], ["In", 0.7825, 0.2797, 0.4238], ["In", 0.5055, 0.4991, 0.4116], ["In", 0.7542, 0.7662, 0.4262], ["P", 0.1115, 0.387, 0.3771], ["P", 0.3685, 0.1285, 0.3702], ["P", 0.1207, 0.8663, 0.3781], ["P", 0.3712, 0.622, 0.3756], ["P", 0.6354, 0.3699, 0.3769], ["P", 0.8779, 0.1273, 0.3807], ["P", 0.6267, 0.8779, 0.3777], ["P", 0.8686, 0.6295, 0.3819], ["In", 0.9989, 0.2481, 0.3355], ["In", 0.2403, 0.9898, 0.3338], ["In", 0.9924, 0.7451, 0.3362], ["In", 0.2466, 0.4956, 0.3333], ["In", 0.5052, 0.2546, 0.3328], ["In", 0.7539, 0.0045, 0.3359], ["In", 0.5014, 0.7519, 0.3347], ["In", 0.7549, 0.5067, 0.3359], ["P", 0.125, 0.125, 0.2929], ["P", 0.375, 0.375, 0.2929], ["P", 0.125, 0.625, 0.2929], ["P", 0.375, 0.875, 0.2929], ["P", 0.625, 0.125, 0.2929], ["P", 0.875, 0.375, 0.2929], ["P", 0.625, 0.625, 0.2929], ["P", 0.875, 0.875, 0.2929], ["In", 0.0, 0.0, 0.251], ["In", 0.25, 0.25, 0.251], ["In", 0.0, 0.5, 0.251], ["In", 0.25, 0.75, 0.251], ["In", 0.5, 0.0, 0.251], ["In", 0.75, 0.25, 0.251], ["In", 0.5, 0.5, 0.251], ["In", 0.75, 0.75, 0.251], ["P", 0.125, 0.375, 0.2092], ["P", 0.375, 0.125, 0.2092], ["P", 0.125, 0.875, 0.2092], ["P", 0.375, 0.625, 0.2092], ["P", 0.625, 0.375, 0.2092], ["P", 0.875, 0.125, 0.2092], ["P", 0.625, 0.875, 0.2092], ["P", 0.875, 0.625, 0.2092], ["In", 0.0, 0.25, 0.1674], ["In", 0.25, 0.0, 0.1674], ["In", 0.0, 0.75, 0.1674], ["In", 0.25, 0.5, 0.1674], ["In", 0.5, 0.25, 0.1674], ["In", 0.75, 0.0, 0.1674], ["In", 0.5, 0.75, 0.1674], ["In", 0.75, 0.5, 0.1674], ["P", 0.125, 0.125, 0.1255], ["P", 0.375, 0.375, 0.1255], ["P", 0.125, 0.625, 0.1255], ["P", 0.375, 0.875, 0.1255], ["P", 0.625, 0.125, 0.1255], ["P", 0.875, 0.375, 0.1255], ["P", 0.625, 0.625, 0.1255], ["P", 0.875, 0.875, 0.1255], ["In", 0.007, 0.9946, 0.0839], ["In", 0.2523, 0.2526, 0.0836], ["In", 0.9987, 0.5002, 0.0842], ["In", 0.2579, 0.7449, 0.0825], ["In", 0.5, 0.9994, 0.0821], ["In", 0.7563, 0.2438, 0.0843], ["In", 0.4948, 0.5043, 0.0825], ["In", 0.741, 0.7519, 0.0815], ["P", 0.1234, 0.3757, 0.0419], ["P", 0.3843, 0.1382, 0.0409], ["P", 0.136, 0.8782, 0.0399], ["P", 0.3856, 0.6352, 0.0374], ["P", 0.6334, 0.3738, 0.045], ["P", 0.8827, 0.1162, 0.0426], ["P", 0.6173, 0.875, 0.0369], ["P", 0.8714, 0.6223, 0.0413], ["In", 0.012, 0.2341, 0.0015], ["In", 0.2523, 0.0205, 0.9997], ["In", 0.9922, 0.7592, 0.0039], ["In", 0.2255, 0.5302, 0.0046], ["In", 0.5495, 0.2263, 0.0011], ["In", 0.7566, 0.998, 0.9981], ["In", 0.4895, 0.8138, 0.9795], ["In", 0.7827, 0.4646, 0.002], ["La", 0.5159, 0.744, 0.7526], ["O", 0.5325, 0.9494, 0.8649], ["O", 0.6229, 0.8625, 0.9362], ["O", 0.7089, 0.2528, 0.6123], ["La", 0.332, 0.8877, 0.6835], ["La", 0.5096, 0.2653, 0.4916], ["O", 0.271, 0.9126, 0.7891], ["O", 0.1141, 0.5961, 0.8861], ["La", 0.1713, 0.2565, 0.8351], ["O", 0.666, 0.3896, 0.8573], ["La", 0.5262, 0.2438, 0.6512], ["O", 0.0274, 0.7465, 0.7984], ["La", 0.5022, 0.761, 0.8826], ["O", 0.2109, 0.4534, 0.6945], ["O", 0.6161, 0.3605, 0.5359], ["O", 0.5002, 0.5579, 0.8819], ["O", 0.3166, 0.3698, 0.8705], ["O", 0.3422, 0.2074, 0.7992], ["O", 0.6506, 0.1341, 0.7027], ["N", 0.8869, 0.3841, 0.4569], ["La", 0.8241, 0.3039, 0.516], ["La", 0.2897, 0.2621, 0.9283], ["La", 0.1621, 0.6877, 0.7432], ["La", 0.6443, 0.5571, 0.8231], ["La", 0.6337, 0.5716, 0.5095], ["O", 0.8751, 0.0519, 0.6435], ["O", 0.2682, 0.4524, 0.9533], ["O", 0.9668, 0.2739, 0.5582], ["O", 0.1549, 0.874, 0.7134], ["O", 0.9005, 0.3512, 0.9727], ["O", 0.228, 0.536, 0.7837], ["N", 0.3666, 0.6182, 0.6164], ["O", 0.746, 0.9526, 0.7757], ["O", 0.8379, 0.4877, 0.6521], ["N", 0.3314, 0.2471, 0.6225], ["La", 0.7931, 0.8788, 0.5126], ["N", 0.1331, 0.0573, 0.8453], ["O", 0.5542, 0.0427, 0.625], ["La", 0.0051, 0.8995, 0.6691], ["O", 0.8741, 0.8862, 0.4489], ["La", 0.213, 0.733, 0.5983], ["O", 0.6119, 0.593, 0.5756], ["O", 0.3794, 0.9572, 0.9646], ["O", 0.5087, 0.9239, 0.7156], ["O", 0.4662, 0.4416, 0.805], ["O", 0.0962, 0.6323, 0.976], ["La", 0.3303, 0.5572, 0.8413], ["O", 0.7828, 0.7012, 0.8618], ["N", 0.1105, 0.6096, 0.4563], ["O", 0.8505, 0.9893, 0.8874], ["O", 0.0999, 0.266, 0.9021], ["La", 0.9497, 0.6019, 0.8429], ["O", 0.3558, 0.8717, 0.6159], ["O", 0.0696, 0.5266, 0.5905], ["O", 0.2819, 0.925, 0.5262], ["O", 0.8768, 0.8684, 0.9761], ["O", 0.8189, 0.0543, 0.5441], ["La", 0.3309, 0.3765, 0.7594], ["O", 0.3039, 0.7623, 0.8682], ["O", 0.1816, 0.6764, 0.5345], ["La", 0.847, 0.3294, 0.8399], ["N", 0.6741, 0.1349, 0.97], ["La", 0.4366, 0.4709, 0.5801], ["O", 0.1738, 0.1438, 0.5542], ["O", 0.0557, 0.2797, 0.6389], ["O", 0.2982, 0.0731, 0.7086], ["La", 0.4602, 0.8453, 0.4997], ["O", 0.2867, 0.4241, 0.5387], ["La", 0.6752, 0.9508, 0.6714], ["La", 0.0371, 0.0572, 0.9027], ["La", 0.485, 0.1105, 0.7407], ["O", 0.1056, 0.0158, 0.4656], ["La", 0.8635, 0.8119, 0.7596], ["O", 0.6489, 0.1732, 0.8843], ["N", 0.6635, 0.7474, 0.4762], ["O", 0.1544, 0.2622, 0.7526], ["La", 0.8681, 0.2507, 0.6565], ["La", 0.2594, 0.101, 0.4962], ["O", 0.0034, 0.5907, 0.7232], ["La", 0.8086, 0.8254, 0.9142], ["La", 0.725, 0.45, 0.5989], ["O", 0.0294, 0.3774, 0.8182], ["O", 0.8969, 0.4516, 0.8909], ["O", 0.5448, 0.432, 0.635], ["O", 0.8291, 0.8168, 0.6932], ["La", 0.8184, 0.1202, 0.7462], ["O", 0.7095, 0.6939, 0.7561], ["O", 0.5513, 0.5879, 0.7124], ["La", 0.9873, 0.0837, 0.5824], ["La", 0.7051, 0.0284, 0.836], ["La", 0.9949, 0.5858, 0.5346], ["O", 0.1149, 0.9718, 0.6164], ["O", 0.3174, 0.2693, 0.4602], ["La", 0.4988, 0.2858, 0.8461], ["La", 0.3008, 0.5636, 0.494], ["La", 0.3757, 0.0261, 0.8322], ["O", 0.8992, 0.2879, 0.7191], ["O", 0.8172, 0.4998, 0.5376], ["La", 0.7272, 0.6328, 0.6907], ["O", 0.6855, 0.2173, 0.4689], ["La", 0.153, 0.3329, 0.5797], ["La", 0.048, 0.4503, 0.9265], ["O", 0.5455, 0.1112, 0.8039], ["O", 0.6066, 0.895, 0.5478], ["La", 0.2125, 0.7292, 0.9271], ["O", 0.444, 0.0221, 0.4642], ["O", 0.4932, 0.4733, 0.4676], ["N", 0.4133, 0.6994, 0.9435], ["O", 0.6739, 0.4758, 0.9565], ["La", 0.4774, 0.5098, 0.943], ["O", 0.383, 0.1404, 0.8872], ["O", 0.9535, 0.7769, 0.5298], ["O", 0.4497, 0.6569, 0.5249], ["O", 0.6248, 0.7662, 0.6518], ["O", 0.3045, 0.7631, 0.4631], ["La", 0.0387, 0.5332, 0.6576], ["La", 0.1547, 0.0415, 0.7546], ["La", 0.5235, 0.7623, 0.5979], ["O", 0.8152, 0.1685, 0.8068], ["La", 0.0152, 0.408, 0.7536], ["La", 0.1455, 0.8529, 0.8383], ["O", 0.8326, 0.4952, 0.8051], ["La", 0.5353, 0.0534, 0.9235], ["O", 0.139, 0.1344, 0.9709], ["O", 0.0863, 0.8676, 0.9045], ["O", 0.4943, 0.6932, 0.8157], ["La", 0.7184, 0.305, 0.9267], ["La", 0.3981, 0.541, 0.6766], ["La", 0.3205, 0.0589, 0.5911], ["La", 0.2226, 0.2516, 0.6783], ["O", 0.4507, 0.1348, 0.5392], ["O", 0.0895, 0.7183, 0.6494], ["O", 0.4923, 0.2902, 0.9473], ["O", 0.9681, 0.999, 0.735], ["O", 0.3438, 0.7099, 0.7142], ["La", 0.1313, 0.8253, 0.4959], ["O", 0.423, 0.2899, 0.7083], ["La", 0.6329, 0.0933, 0.5691]]}, "definitions": "The barrier for holes is the channel's valence edge less the insulator's, and that for electrons is the insulator's conduction edge less the channel's. By our own rule, the glass's valence edge passes over one filled level for every 20 anions, which in oxides usually puts it 0.2 to 0.7 eV under the highest, and with nitrogen can put it further. Its conduction edge passes over up to as many empty levels that are spread over fewer than ten atoms.", "run_times": ["r²SCAN and HSE06 on the channel's crystal in our DFT code (8 atoms): 28 s on 16 vCPUs (AMD EPYC).", "melt, quench and vibrations of the glass with PET-MAD, 6 runs (90 atoms): 1,530 to 3,086 s each on 4 vCPUs (AMD EPYC).", "r²SCAN relaxation of the glass in our DFT code, 6 runs (90 atoms): 169 to 448 s each on 16 vCPUs (AMD EPYC, Intel Xeon).", "levels of the glass in our DFT code, once with HSE06 and twice with dielectric-dependent PBE0, 6 runs (90 atoms): 265 to 980 s each on 16 vCPUs (AMD EPYC, Intel Xeon).", "melt and quench of the insulator on the channel with PET-MAD, 10 runs (226 atoms): 437 to 1,526 s each on 16 vCPUs (AMD EPYC, Intel Xeon).", "r²SCAN relaxation of the stack in our DFT code, 10 runs (226 atoms): 283 to 969 s each on 16 vCPUs (AMD EPYC, Intel Xeon)."]}